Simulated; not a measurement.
{"fragment": "SiH3", "formula": "SiH3", "covered_by": "F*, 12 in the cell, or 9.7 a nm²", "face": "tetragonal MoSi₂(112)", "about": "Part of a network of reactions for the thermal atomic layer deposition of MoSi2 on itself. The slab was cut from the crystal at rev-vdW-DF2's lattice (a = 3.215, c = 7.867 Å), and is 8.3 Å thick, with its lowest 57% of atoms held and Si outermost. In rev-vdW-DF2 it had the lowest surface energy of 19 endings of 9 low-index faces that aren't polar, each in its smallest cell, at chemical potentials midway between those of the film's equilibria with its two neighbouring solids. In rev-vdW-DF2's tests of this slab with Cl, CO and an adatom, a finer k-mesh than the energies' moved an energy of adsorption by up to 0.02 eV (1.8%), a wider cell (where the site was the same) by 0.03 eV (2.3%), and more held layers by 0.09 eV (7.4%), where the percentages are of those energies' mean size. Its outer atoms shift off their symmetric places, in patterns that lie within 0.02 eV a cell of one another. The film is taken to be this form of the crystal, though it may grow in another, or be amorphous.", "method": "Plane-wave PAW DFT in our DFT code. rev-vdW-DF2 made the structures and vibrations, from starts that learned potentials proposed, and r²SCAN+rVV10, optB88-vdW and RPBE are single points on those structures. optB88-vdW is close kin to rev-vdW-DF2, so their agreement shows little. RPBE has no dispersion, so it binds large fragments too weakly, to the slab and to each other. A star marks what is adsorbed. Energies are electronic, with no zero-point energy unless they say so. PET-MAD ran with D3 dispersion. The slab is Mo24Si60, with its lowest 48 atoms held, in a cell of 1.24 nm² by 25 Å, with a dipole correction. Its k-mesh is 2×2 shifted for structures and 3×3 for energies, which are extrapolated from a Gaussian smearing of 0.2 eV. Each energy had a search for lower electronic states. rev-vdW-DF2's also tested for a magnet, and the other methods have spin only where it found one. In a bond or a structure the slab's atoms are marked (s) and the layer's (l), and z is from the slab's highest atom under the layer alone. Atoms count as bonded within 1.22 times the sum of their covalent radii plus 0.1 Å, and hollows of different stacking aren't told apart. Wavenumbers are with the slab held still, so by the reduced mass the stretch of a bond to one of its atoms is too low, by up to about half where that atom is much the lighter. The layer is held still too, so the stretch of a heavy atom's bond to one of its light atoms can be several times too low. The layer's copies are spectators, and whatever the equation names is added to them. Every structure has that same count, which stay whole on the slab but are arranged anew, and its energy is taken against the layer alone, as its own search arranged it, which needn't be the lowest way. What is added can squeeze the spectators into the rest of a small cell, which can cost more than on a wide face at this coverage. Only a metal atom that is added, bare or in a complex, may bond to spectators, and not if one of its ligands is their like. Any other bond to one counts as another species, and so as another step. Whether such a layer would form, or last at a process's temperature, isn't tested here.", "the_layer_alone_in_rev-vdW-DF2": {"copies_by_their_bonds": {"F to 1 Si": 8, "F to 1 Mo and 1 Si": 3, "F to 2 Si": 1}, "it_rebuilds_the_face": "It moves atoms of the slab by up to about 1.6 Å."}, "known_errors": ["Against 9 binding energies of H, O and small molecules on Ru, Rh and Ir, derived from measurements, the mean absolute error was 0.33 eV (29% of the mean size) in rev-vdW-DF2, 0.49 (43%) in r²SCAN+rVV10, 0.33 (29%) in optB88-vdW and 0.29 (25%) in RPBE. In rev-vdW-DF2, all of them were too strong. RPBE's error is mostly that of NH₃ and two alkanes, which it binds too weakly or not at all. In rev-vdW-DF2, 7 differences between them of over 0.2 eV (0.61 on average) were 25% off, and 100% had the right sign. So rev-vdW-DF2 missed our pass mark (0.2 eV and 25%, with differences under 50% off and 85% right in sign). Trends between faces are barely tested. No measured case had a halogen, a precursor or a large ligand, or was on Mo or a compound.", "That check is of clean faces. Among spectators only two values were checked, water's binding among O on Ru and CO's barrier to burning among O on Rh (with 0.44 of a layer, against the measured 0.5), and the mean absolute error was 0.18 eV (20% of the mean size) in rev-vdW-DF2, 0.33 (37%) in r²SCAN+rVV10, 0.18 (21%) in optB88-vdW and 0.27 (30%) in RPBE. These are too few for a pass.", "A lower arrangement may exist. A fragment that is no step's reactant has seldom had such a start.", "Of 161 random states and tops on covered faces, a search twice as long from another seed found one lower by over 0.1 eV for 29 (18%), by 1.12 eV at most, and only a higher one for 25. It found one for 1 of the 2 that had none.", "In 14 random cases with no spin in the narrower cells, VASP's r²SCAN+rVV10 gave the saddles' heights over their two ends within 0.008 eV of this program's on average (1.0% of their mean size), and 0.04 eV at worst."], "search": "The learned potential PET-MAD relaxed 124 starts, and then 64 changes to the lowest. Some were set aside, as it bonded to a spectator (13 starts); a spectator rose out of contact with the slab (8 starts); one of the slab's atoms left its site (7 starts); it broke up (7 starts). Another learned potential relaxed the lowest again. DFT relaxed 5 of the proposed structures.", "reaction": "SiH4(g) → SiH3* + 0.5 H2(g)", "its_energy_eV": {"covered": {"rev-vdW-DF2": -0.11, "r²SCAN+rVV10": -0.19, "optB88-vdW": -0.06, "RPBE": 0.43, "range": "0.62 eV, 314% of their mean size (0.13 eV without RPBE)", "signs": "differ, but only by RPBE's"}, "clean": {"rev-vdW-DF2": -0.78, "r²SCAN+rVV10": -0.85, "optB88-vdW": -0.8, "RPBE": -0.51}}, "rise_from_the_clean_face_eV": {"rev-vdW-DF2": 0.67, "r²SCAN+rVV10": 0.66, "optB88-vdW": 0.74, "RPBE": 0.94, "range": "0.28 eV, 37% of their mean size (0.08 eV without RPBE)", "signs": "agree"}, "in_rev-vdW-DF2": {"bonded": "Si to 1 Mo and 2 Si; H to 1 Si", "bonded_on_the_clean_face": "Si to 1 Si", "bonds_to_the_slab_Å": {"Si1–Si(s)": [2.51, 2.82], "Si1–Mo(s)": [2.62], "H4–Si(s)": [1.79]}, "own_bonds_Å": {"Si1–H2": 1.48, "Si1–H3": 1.48, "Si1–H4": 1.62}, "bader_charge_e": -0.08, "bader_charges_e": {"Si1": 1.77, "H2": -0.6, "H3": -0.57, "H4": -0.68}, "work_function_eV": {"the_layer_alone": 6.27, "with_it": 6.21}, "wavenumbers_cm-1": "164 211 237 395 488 511 819 889 1088 1549 2191 2242", "to_the_nearest_spectators_Å": ["H2–F(l) 2.29", "H4–F(l) 2.70", "Si1–F(l) 2.73"], "structure_Å": "Si1 0.00 0.00 0.29; H2 -1.41 -0.21 0.70; H3 0.94 -0.17 1.42; H4 -0.10 1.62 0.30; Mo(s) 0.79 -0.62 -2.13; Si(s) -0.03 1.79 -1.48; Si(s) -0.47 -2.49 -0.94; F(l) -3.61 -0.80 0.90; F(l) -0.84 4.19 0.72; F(l) -0.49 -2.65 0.68"}, "notes_on_the_results": {"doubts": ["SiH3*, with the layer, moves an atom of the slab by about 1.64 Å, so it doesn't simply lie on the face as that was cut."]}, "run_times": ["a search for a fragment's layers with the learned potential PET-MAD (113 atoms): 2,383 s on 16 vCPUs (AMD EPYC).", "anneals by molecular dynamics, and relaxations with a learned potential, and not DFT (96 atoms): 78 s on one shared H100.", "relaxations with a learned potential, and not DFT, 2 runs (96 to 100 atoms): 1 to 2 s each on one shared H100.", "rev-vdW-DF2 relaxation of a slab in our DFT code, 10 runs (96 to 100 atoms): 64 to 188 s each on 16 vCPUs (AMD EPYC, Intel Xeon).", "rev-vdW-DF2 single point on a slab in our DFT code, with a search for lower electronic states, 3 runs (96 to 100 atoms): 21 to 531 s each on 16 vCPUs (AMD EPYC, Intel Xeon).", "a search for a fragment's poses with the learned potential PET-MAD (88 atoms): 119 s on 16 vCPUs (AMD EPYC).", "a search for a fragment's poses among spectators with the learned potential PET-MAD (100 atoms): 1,474 s on 16 vCPUs (Intel Xeon).", "r²SCAN+rVV10 single point on a slab in our DFT code, with a search for lower electronic states, 2 runs (96 to 100 atoms): 116 to 122 s each on 16 vCPUs (AMD EPYC).", "optB88-vdW single point on a slab in our DFT code, with a search for lower electronic states, 2 runs (96 to 100 atoms): 35 to 116 s each on 16 vCPUs (AMD EPYC, Intel Xeon).", "RPBE single point on a slab in our DFT code, with a search for lower electronic states, 2 runs (96 to 100 atoms): 26 to 42 s each on 16 vCPUs (AMD EPYC).", "rev-vdW-DF2 force constants of an adsorbate by finite differences in our DFT code (100 atoms): 625 s on 16 vCPUs (Intel Xeon)."]}